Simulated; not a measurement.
{"formula": "RbK2Cu2F7", "space_group": "I4/mmm", "property": "relaxed structure and formation energy", "method": {"name": "r²SCAN+U (U = 3 eV on Cu)", "program": "dft", "known_error": "On oxides, oxysalts and halides of mono- and divalent Cu in our tests, each left out of the fit of its elements' energies, it missed measured formation enthalpies by 0.02 eV per atom on average. Its competing phases and elements may have used any of our builds. Put on one zero, their energies agreed within 0.13 meV per atom in nine of ten, but about one magnetic run in fifty ended in another state."}, "notes": ["A learned potential took the relaxation's first steps, and DFT finished it. No distortion of lower symmetry was looked for, except any that an order of spins or orbitals brings, so the crystal may be unstable against one.", "The hull is built from a list of measured and predicted phases of these elements, in the same method. Most of those were relaxed by a learned potential and then loosely by DFT, which in a few left the potential's cell as it was.", "The energies of the metals with a U, and of O₂, F₂ and Cl₂, each have a shift that is fitted to measured formation enthalpies.", "A label such as F1 counts that element's sites, in the structure's order.", "The formation energy is relative to bcc Rb, bcc K, Cu's fitted energy and F₂'s fitted energy.", "Our list of phases has no other structure of this formula, so none was compared.", "Its gap is called direct or indirect in the zone of the magnetic cell, which is twice as large as the crystal's primitive cell and folds its bands.", "In our tests on five chlorides and bromides, the gap in r²SCAN with a U was up to 1.5 eV too narrow. We have tested no fluoride, whose gap may be several eV too narrow.", "r²SCAN+U can choose the wrong magnetic order, or give one to a crystal that really has none."], "caution": "Some of these results are doubtful; see the notes after them.", "structure": {"cell": {"a": 4.174, "c": 20.31}, "sites": [["Rb", "2a", 0, 0, 0], ["K", "4e", 0, 0, 0.1816], ["Cu", "4e", 0, 0, 0.4033], ["F", "2b", 0, 0, 0.5], ["F", "4e", 0, 0, 0.3104], ["F", "8g", 0, 0.5, 0.0971]], "relaxed_in": "r²SCAN+U (U = 3 eV on Cu)", "before_relaxation": {"source": "a calculated one from the Alexandria database", "space_group": "I4/mmm", "cell": {"a": 4.128, "c": 21.318}, "sites": [["Rb", "2a", 0, 0, 0], ["K", "4e", 0, 0, 0.1846], ["Cu", "4e", 0, 0, 0.4027], ["F", "2b", 0, 0, 0.5], ["F", "4e", 0, 0, 0.3085], ["F", "8g", 0, 0.5, 0.0977]]}}, "values": {"formation_energy_eV_per_atom": -2.488, "energy_above_hull_meV_per_atom": 23, "band_gap_eV": 1.89, "gap_is_direct": true, "least_direct_gap_eV": 1.89, "density_g_per_cm3": 3.98, "volume_Å3_per_atom": 14.74, "magnetic_order": "antiferromagnetic", "kind_of_order_is_decided_in_this_method": true, "net_moment_μB_per_formula_unit": 0.0, "dimensions_of_bonding": 3, "is_polar": false, "nearest_neighbours_Å": {"Cu–F": 1.89, "K–F": 2.61, "Rb–F": 2.87}, "neighbours": {"Rb": "12 F (8 at 2.87 and 4 at 2.95 Å) [RbF₁₂ cuboctahedron]", "K": "9 F (1 at 2.61, 4 at 2.70 and 4 at 2.96 Å)", "Cu": "6 F (1 at 1.89, 1 at 1.96 and 4 at 2.09 Å) [CuF₆ octahedron, uneven bonds]", "F1": "2 Cu at 1.96 Å (180° apart) and 4 Rb at 2.95 Å", "F2": "1 Cu at 1.89 Å and 5 K (1 at 2.61 and 4 at 2.96 Å)", "F3": "2 Cu at 2.09 Å (180° apart), 2 K at 2.70 Å and 2 Rb at 2.87 Å"}, "shortest_distances_of_other_pairs_Å": {"K–Cu": 3.42, "Rb–Cu": 3.55, "Rb–K": 3.69, "Cu–Cu": 3.93}, "lowest_mixture_of_other_formulas": [{"formula": "K3Cu2F7", "space_group": "Ccce", "share_of_atoms": 0.5, "formation_energy_eV_per_atom": -2.515, "structure_is_by_analogy": true}, {"formula": "Rb2CuF4", "space_group": "Cmce", "share_of_atoms": 0.292, "formation_energy_eV_per_atom": -2.571, "structure_is_by_analogy": true}, {"formula": "KCuF3", "space_group": "I4/mcm", "share_of_atoms": 0.208, "formation_energy_eV_per_atom": -2.417, "structure_is_from": "the Materials Project"}], "energy_above_that_mixture_meV_per_atom": 23}, "notes_on_the_results": {"notes": ["Through its 6 F, Cu shares corners with 5 Cu (Cu–F–Cu 180°). That count leaves out Rb and K.", "In rougher runs, whose k-points may differ, another magnetic order lies only 2.8 meV per Cu above the one that is given, and has a gap in r²SCAN+U that is about 0.4 eV narrower.", "Occupations of the d shells' natural orbitals, out of 1 for each spin, with U = 3 eV on Cu: Cu, majority 1.00 × 3, 0.99 × 2 and minority 1.00 × 3, 0.99, 0.20.", "The electrons with a U may settle in several states, and this is the lowest that a search found in this cell."]}, "run_times": {"relaxation_and_ground_state": ["The learned potential PET-MAD, first guess at the structure, which DFT may not use (12 atoms): 11 s on 4 vCPUs (AMD EPYC).", "r²SCAN+U single point, 16 runs: from 6 s (12 atoms, 49 k-points, light settings) to 26 s (24 atoms, 32 k-points, spin-polarised, light settings) on 4 vCPUs, summing to 4.0 min.", "r²SCAN+U single point, 3 runs (24 atoms, spin-polarised): from 7 s (36 k-points, light settings) to 26 s (128 k-points) on 16 vCPUs (Intel Xeon), summing to 56 s.", "r²SCAN+U search for the lowest filling of the orbitals, 2 runs (spin-polarised, light settings): 16 s (24 atoms, 15 k-points) and 37 s (12 atoms, 25 k-points) on 4 vCPUs (Intel Xeon).", "r²SCAN+U relaxation (12 atoms, 100 k-points, spin-polarised, 7 steps): 17 s on 16 vCPUs (Intel Xeon).", "r²SCAN+U single point with band energies, 2 runs (24 atoms, 128 k-points, spin-polarised): 23 s (bands at 9 k-points) and 35 s (bands at 49 k-points) on 16 vCPUs (Intel Xeon).", "Together these used 55 vCPU-minutes."]}}